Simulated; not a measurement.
{"material": "amorphous SiO₂", "defect": "holes trapped by the film itself, singly and as a closed-shell pair", "method": "These results are calculated by density functional theory, in the hybrid HSE06 unless a key names another functional. The film is modelled by 6 periodic cells, with no surface, which were chosen from 12 for a low energy, a wide gap and few dangling bonds. First the learned potential PET-MAD-S 1.6 quenched them from the melt at about 80 K/ps, with springs to keep hot anions from pairing. r²SCAN then aged each by keeping whichever of over 100 local disturbances lowered it, and r²SCAN+rVV10 relaxed it to zero stress. Plain r²SCAN then relaxed its atoms once more. Each site is one cell, with the deepest trap that was found in it at each charge. A pair can lie elsewhere than a single carrier, or switch several bonds, so U needn't be one trap's. Our plane-wave PAW DFT code relaxed each charge at fixed volume and spin, first in r²SCAN (500 eV) from distorted starts and from the neighbouring charges' structures, and then in HSE06 (450 eV) from the best of those, at the k-point (¼, ¼, ¼), with Γ too for the band edges. Spin–orbit coupling and zero-point motion are left out. Charged cells have Kumagai and Oba's correction, and vertical levels that of Gake et al., both in our own code, with the film's dielectric constants from perturbation theory in r²SCAN, at Γ in one to three of its cells. A carrier that is trapped away from the defect gets a point charge of its own, even in a neutral cell. Where such a neutral has one pair and no spin, the defect's point charge is shifted by the dipole of the ions' moves. With a distant carrier the correction is rough, and can be off by more than the error stated below.", "known_error": "In our tests, mostly on vacancies, H and main-group guests in oxides and nitrides, a site's thermodynamic level in HSE06 moved by 0.05 eV in VASP at the same structures (root mean square), by 0.2 in a cell four times as large, and by 0.2 with 60% more starts, which moved a mean of six sites by 0.1. Most hardly moved, and a few by 1 eV or more. Those starts moved HSE06's vertical levels by 0.4 eV, and formation energies in both HSE06 and r²SCAN by 0.2, apart from two sites in Si₃N₄. Where we compared them, HSE06's gaps of such cells lay from about 1.5 eV under measured ones (SiO₂ and AlN) to about 1 over (Nb₂O₅), so whether a level near an edge is in a real film's gap isn't settled.", "check_against_measurements": "In HSE06, eleven vertical levels in amorphous oxides were 0.9 eV from measured absorption, photoemission and detrapping energies (root mean square), which misses our bar of 0.6, though an absorption also has the attraction that these leave out. The error in a change was 1.2 eV, against 2.1 for predicting none. HSE06's thermodynamic levels in two silicate glasses failed against redox potentials in melts: under 80% of pairs were in order, and changes were worse than predicting none. A melt compensates each charge and these cells don't, and the errors follow the defect's charge, by about 1 eV for each unit.", "warnings": ["Some of these results are doubtful; see the notes after them."], "definitions": "A level is the Fermi level at which two relaxed charges are equal in energy, whatever barrier lies between them. A vertical level keeps the atoms of its first charge, and has no attraction between electron and hole. Each method's edges are its own highest filled and lowest empty levels of the same cell with nothing added. They can be tail states, and they and the film's own traps can lie on the miscoordinated atoms that a fast quench leaves. U is the level at which a charge gains an electron less that at which it loses one. A carrier counts as spread if under about half of it lies in a sphere of 15 atoms' volume. So small a cell can't hold a shallow, hydrogen-like state. A state with no unpaired electron is spin-restricted. Each method has its own state of each charge, which is the lowest that it found before any correction, except that one with a spread carrier has to be 0.7 eV lower to count. Charges that weren't tried can be lower, as the film itself can trap further carriers. A bond is any contact within 0.45 Å of the covalent radii's sum that no third atom bridges at over 80°. But two cations, or two anions, that have two N or O neighbours in common count as bonded only if they share a filled orbital near the gap. An atom's spin or share is that in its Voronoi cell. Where a state lists contacts between the film's cations, two that have an N or O neighbour in common appear only if they share a filled orbital near the gap. A real bond can be missing from that list.", "charges_tried": ["+2", "+1", "0"], "site": "1 of 6", "the_host_cells_atoms_by_number_of_bonds_in_r2scan": {"O": {"2": 72}, "Si": {"4": 36}}, "structure_before_relaxing_made_from_the_r2scan_host": {"lattice_angstrom": [[11.376, -0.183, 0.083], [-0.183, 11.779, 0.377], [0.083, 0.377, 11.96]], "positions_angstrom": {"O1": [1.97, 9.82, 11.91], "O2": [2.3, 9.64, 4.19], "O3": [10.48, 2.21, 10.49], "O4": [1.3, 4.61, 3.98], "O5": [5.87, 3.27, 6.01], "O6": [4.55, 8.43, 3.78], "O7": [4.61, 11.02, 4.01], "O8": [11.03, 9.3, 10.87], "O9": [1.16, 7.24, 3.78], "O10": [1.61, 10.75, 9.49], "O11": [3.93, 6.27, 11.7], "O12": [4.97, 10.13, 6.44], "O13": [10.45, 5.49, 7.13], "O14": [9.49, 6.19, 12.12], "O15": [6.29, 6.56, 4.25], "O16": [8.74, 8.62, 4.32], "O17": [3.85, 6.69, 9.14], "O18": [0.23, 9.35, 2.57], "O19": [5.28, 1.68, 1.22], "O20": [6.49, 10.69, 10.13], "O21": [9.2, 9.83, 6.56], "O22": [8.81, 4.47, 2.39], "O23": [4.32, 10.02, 8.95], "O24": [0.41, 2.1, 4.07], "O25": [6.4, 5.69, 6.76], "O26": [2.71, 11.08, 7.15], "O27": [5.01, 6.68, 1.91], "O28": [6.47, 3.86, 8.61], "O29": [10.86, 10.85, 0.69], "O30": [0.01, 9.15, 5.22], "O31": [6.12, 5.9, 10.27], "O32": [1.33, 6.48, 8.06], "O33": [1.57, 1.25, 7.79], "O34": [4.58, 4.18, 1.63], "O35": [8.68, 10.7, 11.4], "O36": [2.53, 0.57, 12.23], "O37": [7.26, 2.81, 3.79], "O38": [0.4, 1.68, 1.44], "O39": [8.39, 0.94, 9.36], "O40": [8.34, 3.88, 6.79], "O41": [9.13, 7.06, 2.36], "O42": [0.98, 3.34, 6.29], "O43": [11.14, 4.56, 11.08], "O44": [3.51, 9.99, 1.9], "O45": [5.22, 8.38, 10.73], "O46": [10.27, 3.97, 5.01], "O47": [10.62, 11.44, 3.35], "O48": [2.98, 8.46, 7.41], "O49": [6.85, 8.41, 2.46], "O50": [8.49, 4.7, 10.19], "O51": [8.59, 6.02, 5.35], "O52": [1.84, 8.19, 9.87], "O53": [10.85, 8.11, 7.69], "O54": [10.34, 6.46, 9.56], "O55": [6.0, 0.86, 5.24], "O56": [10.48, 1.89, 7.87], "O57": [2.49, 5.82, 1.98], "O58": [6.36, 3.37, 11.1], "O59": [7.77, 2.43, 1.17], "O60": [2.82, 2.29, 1.79], "O61": [9.56, 1.97, 2.91], "O62": [0.11, 10.85, 7.28], "O63": [9.08, 9.69, 2.03], "O64": [10.58, 11.65, 9.97], "O65": [0.95, 3.55, 8.92], "O66": [7.04, 0.82, 11.59], "O67": [11.23, 5.51, 2.11], "O68": [4.67, 2.54, 3.69], "O69": [4.29, 10.86, 11.42], "O70": [7.08, 10.49, 5.05], "O71": [1.66, 2.88, 11.32], "O72": [7.17, 8.11, 6.27], "Si73": [8.43, 8.43, 2.76], "Si74": [10.99, 1.27, 2.9], "Si75": [2.52, 7.44, 8.6], "Si76": [9.83, 5.47, 10.72], "Si77": [10.29, 10.69, 11.25], "Si78": [1.83, 1.63, 0.7], "Si79": [5.08, 9.95, 10.34], "Si80": [6.75, 4.14, 7.05], "Si81": [5.96, 2.37, 4.67], "Si82": [9.43, 4.84, 6.08], "Si83": [3.73, 9.78, 3.46], "Si84": [5.6, 11.08, 5.29], "Si85": [8.33, 2.94, 2.59], "Si86": [7.11, 6.62, 5.65], "Si87": [11.09, 6.58, 8.14], "Si88": [2.96, 10.51, 0.49], "Si89": [1.41, 11.43, 8.04], "Si90": [4.35, 2.66, 2.11], "Si91": [10.75, 9.39, 6.72], "Si92": [0.4, 3.38, 10.44], "Si93": [3.75, 9.9, 7.46], "Si94": [4.8, 6.82, 10.46], "Si95": [0.4, 3.55, 4.8], "Si96": [1.25, 9.54, 10.5], "Si97": [0.92, 8.83, 3.95], "Si98": [9.98, 1.26, 9.28], "Si99": [6.57, 1.88, 0.26], "Si100": [9.66, 5.68, 1.75], "Si101": [1.19, 5.85, 2.94], "Si102": [0.66, 2.57, 7.66], "Si103": [8.03, 9.31, 5.59], "Si104": [5.67, 7.51, 3.1], "Si105": [7.53, 11.69, 10.82], "Si106": [10.56, 10.31, 2.19], "Si107": [3.94, 5.63, 1.33], "Si108": [6.88, 4.48, 10.05]}}, "gap_in_hse06_ev": 7.56, "gap_in_r2scan_ev": 6.42, "levels": [{"charges": "+2/+1", "above_valence_edge_in_hse06_ev": -0.79, "below_conduction_edge_in_hse06_ev": 8.35, "notes_on_hse06": ["Here it lies below the valence edge, so charge +2 is at best metastable."]}, {"charges": "+1/0", "above_valence_edge_in_hse06_ev": 0.01, "below_conduction_edge_in_hse06_ev": 7.55}, {"charges": "+2/0", "above_valence_edge_in_hse06_ev": -0.39, "below_conduction_edge_in_hse06_ev": 7.95, "notes_on_hse06": ["Here it lies below the valence edge, so charge +2 is at best metastable."]}], "vertical_levels": [{"from_charge": "+2", "to_charge": "+1", "above_valence_edge_in_hse06_ev": 6.0, "below_conduction_edge_in_hse06_ev": 1.56}, {"from_charge": "+1", "to_charge": "0", "above_valence_edge_in_hse06_ev": 1.78, "below_conduction_edge_in_hse06_ev": 5.78}], "u_by_charge_in_hse06_ev": {"+1": 0.8}, "states_in_hse06": [{"charge": "+2", "unpaired_electrons": 0, "carriers": "bound", "correction_included_in_hse06_ev": 1.43, "new_bonds_between_anions": ["O12–O26 at 1.50 Å"], "trapped_pairs": [{"what": "two holes, in a new bond", "mainly_on": [{"atom": "O12", "bonds": "O at 1.50, Si at 1.71, Si at 1.90 Å"}, {"atom": "O26", "bonds": "O at 1.50, Si at 1.64 Å"}]}], "other_minima": [{"uncorrected_energy_over_this_in_hse06_ev": 0.59, "unpaired_electrons": 0, "carriers": "some spread over the cell"}], "unpaired_electrons_tried_in_either_method": [0], "starts": {"HSE06": 8, "r²SCAN": 19}, "largest_force_ev_per_angstrom": 0.031, "relaxed_positions_of_atoms_that_moved_over_0.15_angstrom": {"O1": [2.1, 10.02, 11.77], "O2": [2.23, 9.45, 4.38], "O3": [10.58, 2.1, 10.48], "O7": [4.34, 11.07, 4.24], "O8": [11.14, 9.33, 10.77], "O10": [1.67, 10.47, 9.13], "O12": [4.5, 10.65, 6.82], "O16": [8.47, 8.85, 4.27], "O23": [4.15, 10.23, 9.36], "O26": [3.16, 11.29, 7.0], "O27": [4.86, 6.73, 1.96], "O30": [-0.18, 9.07, 5.18], "O33": [1.48, 1.15, 7.87], "O35": [8.82, 10.75, 11.26], "O36": [2.69, 0.68, 12.13], "O44": [3.22, 10.1, 2.09], "O48": [2.82, 8.59, 7.68], "O49": [6.82, 8.35, 2.3], "O52": [1.9, 8.03, 10.07], "O61": [9.66, 2.11, 2.83], "O62": [-0.03, 10.84, 7.2], "O64": [10.77, 11.62, 9.79], "O69": [4.57, 10.74, 11.83], "O70": [6.68, 10.37, 5.49], "Si79": [5.16, 9.93, 10.57], "Si83": [3.6, 9.78, 3.61], "Si84": [5.36, 11.23, 5.46], "Si88": [3.06, 10.61, 0.6], "Si89": [0.57, 11.53, 8.48], "Si91": [10.6, 9.33, 6.67], "Si93": [3.23, 10.07, 8.1], "Si96": [1.37, 9.44, 10.51], "Si103": [7.85, 9.29, 5.67]}}, {"charge": "+1", "unpaired_electrons": 1, "carriers": "bound", "lowest_of_the_charges_tried_at_fermi_levels": "below 0.01 eV", "correction_included_in_hse06_ev": 0.43, "atoms_with_most_spin": [{"atom": "O3", "spin": 0.51, "bonds": "Si at 1.68, Si at 1.71 Å"}, {"atom": "O64", "spin": 0.37, "bonds": "Si at 1.64, Si at 1.69 Å"}, {"atom": "O43", "spin": 0.1, "bonds": "Si at 1.59, Si at 1.65 Å"}], "other_minima": [{"uncorrected_energy_over_this_in_hse06_ev": 0.31, "unpaired_electrons": 1}], "unpaired_electrons_tried_in_either_method": [1], "starts": {"HSE06": 7, "r²SCAN": 7}, "largest_force_ev_per_angstrom": 0.012, "relaxed_positions_of_atoms_that_moved_over_0.15_angstrom": {"O43": [11.01, 4.38, 11.05], "O64": [10.7, 11.87, 10.15]}}, {"charge": "0", "unpaired_electrons": 0, "lowest_of_the_charges_tried_at_fermi_levels": "above 0.01 eV", "unpaired_electrons_tried_in_either_method": [0], "starts": {"HSE06": 2, "r²SCAN": 1}, "largest_force_ev_per_angstrom": 0.024}], "notes_on_the_results": {"warnings": ["HSE06 often shares a hole between two O in silica, as at five of our six sites of Al there, where spin resonance finds it on one."]}}